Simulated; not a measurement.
{"formula": "ZrO2", "space_group": "P2_1/c", "property": "point defect", "of": {"defect": "F on O's site", "site": ["O", "4e", 0.4311, 0.1671, 0.6554]}, "method": {"name": "DD-RSH-CAM supercell at one k-point, with the atoms held where r²SCAN left them after a search in PBEsol, and corrected for its size", "program": "VASP 6.6.1, with our DFT code for the band gap and the permittivities, and pydefect 0.10.1 for the correction", "known_error": "Seventeen donors' levels were 0.19 eV from measured ones on average, but the six deeper than 0.1 eV were 0.4 off and the worst 1.7."}, "notes": ["Charges from +1 to −1 were calculated, in a supercell of 72 atoms whose images lie 9.6 Å apart. There, at one mean-value k-point, away from Γ, VASP relaxed eleven defect structures with PBEsol, and then, with r²SCAN, the best at each charge that the defect held. A relaxation stops, often at its first step in the second functional, once it is predicted to gain under 4 meV more in the first or 8 meV in the second, and that gain is counted. One that runs out of steps may have up to 50 meV left. The size correction (after Kumagai and Oba) uses a static permittivity of 17 to 23 by axis. Of two sites it is on the one that is lowest at a charge of +1, by 0.48 eV in PBEsol. Its other charges were started only there, and on another site its levels may differ.", "Only the nearest neighbours are listed, so longer bonds may be left out.", "The remaining notes are on the crystal's structure and ground state.", "The gap in r²SCAN is typically 20 to 30% too narrow, by our tests."], "caution": "Some of these results are doubtful; see the notes after them.", "structure": {"cell": {"a": 5.154, "b": 5.226, "c": 5.331, "beta": 99.41}, "sites": [["Zr", "4e", 0.2239, 0.0421, 0.2903], ["O", "4e", 0.0503, 0.7573, 0.0222], ["O", "4e", 0.4311, 0.1671, 0.6554]], "relaxed_in": "r²SCAN", "starting_structure": "a calculated one from the Open Quantum Materials Database"}, "values": {"host_band_gap_eV": 6.16, "stable_charges": [1, 0], "further_charges_may_be_stable": true, "transition_levels": [{"charges": "+1/0", "above_valence_band_eV": 5.77, "below_conduction_band_eV": 0.39}]}, "ground_state": {"method": "r²SCAN", "program": "our DFT code", "energy_above_hull_meV_per_atom": 0, "magnetic_order": "none"}, "notes_on_the_results": {"notes": ["VASP then ran DD-RSH-CAM on two of the defect's structures and on the perfect cell, with the atoms held. Those are the states that were stable in r²SCAN or might become so, and the hybrid hasn't tested any other charge. The valence-band top is the perfect cell's highest level, moved by r²SCAN's step from its k-point to the true top, and the gap of 6.2 eV is DD-RSH-CAM's by our DFT code. DD-RSH-CAM's share of exact exchange falls from 100% at short range to 21% at long range, which is the inverse of the crystal's electronic permittivity, and is half way between at 0.3 Å. Where a band edge is made of d levels whose shell isn't full, DD-RSH-CAM's gap can be far too wide: by 1 to 3 eV in the monoxides from MnO to NiO (Liu et al., 2020, J. Phys.: Condens. Matter 32, 015502). In our tests it is 0.7 eV too wide in TiO₂, whose shell is empty, and in LiCoO₂, whose cobalt has no moment, it is 6.5 eV where HSE06 gives 4.2.", "As the Fermi level rises through the gap, the defect's charge goes from +1 to 0. (+1/0) lies 5.77 eV above the valence-band top and 0.39 eV below the conduction-band bottom. No negative state was found to be stable in the gap (but no starting structure put a second electron into the first one's distortion).", "Counting from the valence-band top, the study from r²SCAN's energies, in HSE06's gap of 5.2 eV, has (+1/0) at 4.80 eV. That puts (+1/0) 0.40 eV below HSE06's conduction-band bottom. That study's energy at a charge of 0 isn't plain r²SCAN's, whose self-interaction tends to spread a carrier. The trapped electron's energy is taken from its orbital, as calculated in the same structure without that carrier.", "At a charge of +1, it has 3 Zr at 2.17 to 2.30 Å and 2 O at 2.50 to 2.56 Å, where O had 3 Zr at 2.05 to 2.16 Å and 2 O at 2.55 to 2.59 Å. At a charge of 0, with one unpaired electron and 60% of the atoms' spin on one Zr, it has 3 Zr at 2.14 to 2.29 Å and 2 O at 2.52 to 2.56 Å, where O had 3 Zr at 2.05 to 2.16 Å and 2 O at 2.55 to 2.59 Å.", "With self-interaction taken out, the study in r²SCAN traps an electron 0.40 eV from the conduction-band bottom, at a charge of 0. Methods can differ by half an eV or more on such a carrier, even on one structure.", "At a charge of −1 the extra electrons spread widely from each of the search's usual starting structures that settled in PBEsol, whose conduction band lies too low. So four distorted starting structures were relaxed again at a k-point where that band lies 0.08 eV higher. None gave a settled structure with those electrons localised in the gap. A DX centre isn't ruled out.", "The remaining notes are on the crystal's structure and ground state.", "The crystal's relaxation moved far from the starting structure."]}, "run_times": {"this_property": ["Our DFT code, r²SCAN DFPT permittivity and Born charges with their ground state (12 atoms, 72 k-points, further k-points of its own for the field's response): 11 s on 16 vCPUs (AMD EPYC).", "Our DFT code, RPA@r²SCAN dielectric matrix at one q-point with its ground state (12 atoms, 4 k-points, 1,272 empty bands, 150 eV screening cutoff): 13 s on 16 vCPUs (AMD EPYC).", "Our DFT code, DD-RSH-CAM single point (12 atoms, 40 k-points): 21 s on 16 vCPUs (AMD EPYC).", "Our DFT code, DD-RSH-CAM's screened stand-in single point with band energies (12 atoms, 40 k-points, bands at 3 k-points): 42 s on 16 vCPUs (Intel Xeon).", "Our DFT code, r²SCAN single point (12 atoms, 72 k-points): 22 s on 4 vCPUs (Intel Xeon).", "Our DFT code, HSE06 single point with band energies (12 atoms, 40 k-points, bands at 3 k-points): 31 s on 16 vCPUs (AMD EPYC).", "Our DFT code, r²SCAN single point with band energies (12 atoms, 126 k-points, bands at 4 k-points): 12 s on 4 vCPUs (Intel Xeon).", "Our DFT code, r²SCAN DFPT Γ-point phonons, permittivity and Born charges with their ground state (12 atoms, 72 k-points, further k-points of its own for the field's response): 23 s on 16 vCPUs (AMD EPYC).", "pydefect, finite-size charge corrections, 17 runs: 2 to 4 s each on 4 vCPUs, summing to 47 s.", "Its runs, timed or not, include those on the perfect crystal, and the semilocal search for the defect's structures."]}}